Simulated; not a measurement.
{"series": "Ions by the loss of NMe2 from Ge(NMe2)X3, in the gas", "what_changes": "the ligand X", "about": "These values are gathered from the members' own records, and the series may have further members that aren't given here. A pair of members is compared in the methods that have both. The methods disagree on it if two put it in opposite orders, each by more than any stated margin, and it's otherwise too close to tell if one is within that margin. Signs are counted likewise. A percentage is null where the mean size is within the margin. Agreement between methods doesn't show that they're right.", "quantities": [{"quantity": "the threshold at 0 K of dissociative attachment, with the electron on what is lost, in eV", "methods_and_checks": ["A threshold is the least energy that an electron has to bring for the parts at rest, with no barrier or resonance calculated, and a negative one means that the step gives out energy. Single points in PySCF, in a triple-zeta basis with diffuse functions (quadruple zeta for CCSD(T)), on ωB97X-D3(BJ) structures, with a shared spin–orbit shift and, unless the value is vertical, zero-point energy. A member may never have been made. Each ion has the lowest form that any start reached. Other isomers weren't searched for, and may lie lower. Thresholds of attachment aren't checked against measurements."], "members": [{"member": "e⁻ + GeH3(NMe2) → GeH3 + NMe2⁻ (X = H)", "ωB97M-V": 2.51, "PBE0-D3(BJ)": 2.47, "r²SCAN-D4": 2.32, "B2GP-PLYP-D3(BJ)": 2.6, "CCSD(T)": 2.58}, {"member": "e⁻ + GeMe3(NMe2) → GeMe3 + NMe2⁻ (X = Me)", "ωB97M-V": 2.76, "PBE0-D3(BJ)": 2.68, "r²SCAN-D4": 2.54, "B2GP-PLYP-D3(BJ)": 2.82, "CCSD(T)": 2.86}, {"member": "e⁻ + GeCl3(NMe2) → GeCl3 + NMe2⁻ (X = Cl)", "ωB97M-V": 2.58, "PBE0-D3(BJ)": 2.51, "r²SCAN-D4": 2.35, "B2GP-PLYP-D3(BJ)": 2.69, "CCSD(T)": 2.74}], "agreement": {"margin": 0.05, "all methods": {"on_each_member's_sign": {"agree": 3, "disagree": 0}, "on_each_pair's_order": {"agree": 2, "disagree": 0, "too_close_to_tell": 1}}, "PBE0-D3(BJ) against ωB97M-V": {"on_each_member's_sign": {"agree": 3, "disagree": 0}, "on_each_pair's_order": {"agree": 2, "disagree": 0, "too_close_to_tell": 1}, "mean_difference": -0.0633, "mean_absolute_difference_as_percent_of_the_mean_size": 2.4, "mean_absolute_difference_in_changes_between_members_as_percent_of_their_mean_size": 16.0}, "r²SCAN-D4 against ωB97M-V": {"on_each_member's_sign": {"agree": 3, "disagree": 0}, "on_each_pair's_order": {"agree": 2, "disagree": 0, "too_close_to_tell": 1}, "mean_difference": -0.213, "mean_absolute_difference_as_percent_of_the_mean_size": 8.2, "mean_absolute_difference_in_changes_between_members_as_percent_of_their_mean_size": 16.0}, "B2GP-PLYP-D3(BJ) against ωB97M-V": {"on_each_member's_sign": {"agree": 3, "disagree": 0}, "on_each_pair's_order": {"agree": 3, "disagree": 0}, "mean_difference": 0.0867, "mean_absolute_difference_as_percent_of_the_mean_size": 3.3, "mean_absolute_difference_in_changes_between_members_as_percent_of_their_mean_size": 20.0}, "CCSD(T) against ωB97M-V": {"on_each_member's_sign": {"agree": 3, "disagree": 0}, "on_each_pair's_order": {"agree": 3, "disagree": 0}, "mean_difference": 0.11, "mean_absolute_difference_as_percent_of_the_mean_size": 4.2, "mean_absolute_difference_in_changes_between_members_as_percent_of_their_mean_size": 36.0}}}, {"quantity": "the threshold at 0 K of dissociative ionisation, in eV", "methods_and_checks": ["A threshold is the least energy that an electron has to bring for the parts at rest, with no barrier or resonance calculated, and a negative one means that the step gives out energy. Single points in PySCF, in a triple-zeta basis with diffuse functions (quadruple zeta for CCSD(T)), on ωB97X-D3(BJ) structures, with a shared spin–orbit shift and, unless the value is vertical, zero-point energy. A member may never have been made. Each ion has the lowest form that any start reached. Other isomers weren't searched for, and may lie lower. The check that follows covers only the members that are marked as within it. On 16 measured thresholds of dissociative ionisation (of halomethanes, three hydrides and three carbonyls), ωB97M-V is off by a mean of 0.25 eV (2.1%), which passes the limit of 3% that was set beforehand, as do its trends."], "members": [{"member": "e⁻ + GeH3(NMe2) → GeH3⁺ + NMe2 + 2 e⁻ (X = H)", "ωB97M-V": 10.87, "PBE0-D3(BJ)": 10.88, "r²SCAN-D4": 10.88, "B2GP-PLYP-D3(BJ)": 10.96, "CCSD(T)": 11.06}, {"member": "e⁻ + GeMe3(NMe2) → GeMe3⁺ + NMe2 + 2 e⁻ (X = Me)", "ωB97M-V": 9.47, "PBE0-D3(BJ)": 9.34, "r²SCAN-D4": 9.3, "B2GP-PLYP-D3(BJ)": 9.54, "CCSD(T)": 9.69}, {"member": "e⁻ + GeCl3(NMe2) → GeCl3⁺ + NMe2 + 2 e⁻ (X = Cl)", "ωB97M-V": 11.53, "PBE0-D3(BJ)": 11.44, "r²SCAN-D4": 11.34, "B2GP-PLYP-D3(BJ)": 11.61, "CCSD(T)": 11.69}], "agreement": {"margin": 0.05, "all methods": {"on_each_member's_sign": {"agree": 3, "disagree": 0}, "on_each_pair's_order": {"agree": 3, "disagree": 0}}, "PBE0-D3(BJ) against ωB97M-V": {"on_each_member's_sign": {"agree": 3, "disagree": 0}, "on_each_pair's_order": {"agree": 3, "disagree": 0}, "mean_difference": -0.07, "mean_absolute_difference_as_percent_of_the_mean_size": 0.7, "mean_absolute_difference_in_changes_between_members_as_percent_of_their_mean_size": 6.8}, "r²SCAN-D4 against ωB97M-V": {"on_each_member's_sign": {"agree": 3, "disagree": 0}, "on_each_pair's_order": {"agree": 3, "disagree": 0}, "mean_difference": -0.117, "mean_absolute_difference_as_percent_of_the_mean_size": 1.2, "mean_absolute_difference_in_changes_between_members_as_percent_of_their_mean_size": 9.7}, "B2GP-PLYP-D3(BJ) against ωB97M-V": {"on_each_member's_sign": {"agree": 3, "disagree": 0}, "on_each_pair's_order": {"agree": 3, "disagree": 0}, "mean_difference": 0.08, "mean_absolute_difference_as_percent_of_the_mean_size": 0.8, "mean_absolute_difference_in_changes_between_members_as_percent_of_their_mean_size": 1.0}, "CCSD(T) against ωB97M-V": {"on_each_member's_sign": {"agree": 3, "disagree": 0}, "on_each_pair's_order": {"agree": 3, "disagree": 0}, "mean_difference": 0.19, "mean_absolute_difference_as_percent_of_the_mean_size": 1.8, "mean_absolute_difference_in_changes_between_members_as_percent_of_their_mean_size": 2.9}}}, {"quantity": "the threshold at 0 K of dissociative attachment, with the electron on what remains, in eV", "methods_and_checks": ["A threshold is the least energy that an electron has to bring for the parts at rest, with no barrier or resonance calculated, and a negative one means that the step gives out energy. Single points in PySCF, in a triple-zeta basis with diffuse functions (quadruple zeta for CCSD(T)), on ωB97X-D3(BJ) structures, with a shared spin–orbit shift and, unless the value is vertical, zero-point energy. A member may never have been made. Each ion has the lowest form that any start reached. Other isomers weren't searched for, and may lie lower. Thresholds of attachment aren't checked against measurements."], "members": [{"member": "e⁻ + GeH3(NMe2) → GeH3⁻ + NMe2 (X = H)", "ωB97M-V": 1.35, "PBE0-D3(BJ)": 1.3, "r²SCAN-D4": 1.15, "B2GP-PLYP-D3(BJ)": 1.54, "CCSD(T)": 1.48}, {"member": "e⁻ + GeMe3(NMe2) → GeMe3⁻ + NMe2 (X = Me)", "ωB97M-V": 2.01, "PBE0-D3(BJ)": 1.98, "r²SCAN-D4": 1.81, "B2GP-PLYP-D3(BJ)": 2.12, "CCSD(T)": 2.11}, {"member": "e⁻ + GeCl3(NMe2) → GeCl3⁻ + NMe2 (X = Cl)", "ωB97M-V": -0.83, "PBE0-D3(BJ)": -0.83, "r²SCAN-D4": -0.97, "B2GP-PLYP-D3(BJ)": -0.66, "CCSD(T)": -0.59}], "agreement": {"margin": 0.05, "all methods": {"on_each_member's_sign": {"agree": 3, "disagree": 0}, "on_each_pair's_order": {"agree": 3, "disagree": 0}}, "PBE0-D3(BJ) against ωB97M-V": {"on_each_member's_sign": {"agree": 3, "disagree": 0}, "on_each_pair's_order": {"agree": 3, "disagree": 0}, "mean_difference": -0.0267, "mean_absolute_difference_as_percent_of_the_mean_size": 1.9, "mean_absolute_difference_in_changes_between_members_as_percent_of_their_mean_size": 1.8}, "r²SCAN-D4 against ωB97M-V": {"on_each_member's_sign": {"agree": 3, "disagree": 0}, "on_each_pair's_order": {"agree": 3, "disagree": 0}, "mean_difference": -0.18, "mean_absolute_difference_as_percent_of_the_mean_size": 12.9, "mean_absolute_difference_in_changes_between_members_as_percent_of_their_mean_size": 2.1}, "B2GP-PLYP-D3(BJ) against ωB97M-V": {"on_each_member's_sign": {"agree": 3, "disagree": 0}, "on_each_pair's_order": {"agree": 3, "disagree": 0}, "mean_difference": 0.157, "mean_absolute_difference_as_percent_of_the_mean_size": 11.2, "mean_absolute_difference_in_changes_between_members_as_percent_of_their_mean_size": 2.8}, "CCSD(T) against ωB97M-V": {"on_each_member's_sign": {"agree": 3, "disagree": 0}, "on_each_pair's_order": {"agree": 3, "disagree": 0}, "mean_difference": 0.157, "mean_absolute_difference_as_percent_of_the_mean_size": 11.2, "mean_absolute_difference_in_changes_between_members_as_percent_of_their_mean_size": 4.9}}}]}